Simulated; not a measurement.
{"formula": "CaPd2As2", "space_group": "I4/mmm", "property": "surface energy and work function", "of": {"face": "(0 0 1)", "termination": "half a plane of Ca, with As at 1.23 Å beneath it as cut"}, "method": {"name": "r²SCAN on a slab", "program": "dft", "known_error": "In our r²SCAN tests, work functions were 0.2 eV too low on average and up to 0.7 (37 faces of 16 crystals), and five elements' mean surface energies within 21% of measurement; compounds' are untested."}, "notes": ["The surface stress is rough: in our test on one face of a metal, it went from 0.8 to 1.9 N/m with the mesh and the thickness.", "The cut leaves half of one plane on each side, and a face that ends in a whole plane can have very different values.", "The cut breaks 21.7 Ca–As (3.28 Å) and 5.4 As–As (2.45 Å) bonds per nm², for the two new faces together.", "The slab is bare and stoichiometric. A learned potential (PET-OMat) chose its cut and starting positions, from which r²SCAN relaxed it, with its middle held. A reconstruction may have been missed, and no other thickness was tried."], "structure": {"cell": {"a": 4.298, "c": 10.241}, "sites": [["Ca", "2a", 0, 0, 0], ["Pd", "4d", 0, 0.5, 0.25], ["As", "4e", 0, 0, 0.3804]], "relaxed_in": "r²SCAN", "starting_structure": "a calculated one from the Materials Project", "slab": {"atoms": 30, "thickness_A": 15.4, "surface_cell": {"a": 4.3, "b": 8.6, "gamma": 90.0}}}, "values": {"surface_energy_J_per_m2": 0.91, "work_function_eV": 2.86, "tensile_surface_stress_averaged_over_directions_N_per_m": 1.0, "outer_atoms_move_out_from_slab_middle_A": {"Ca": -0.45}}, "ground_state": {"method": "r²SCAN", "program": "dft", "energy_above_hull_meV_per_atom": 15, "magnetic_order": "none"}, "notes_on_the_results": {"notes": ["Another cut of this face gives 0.9 J/m², as the mean of its two sides."]}, "run_times": {"this_property": ["The learned potential PET-OMat, first guess at the structure, which DFT may not use (5 atoms): 8 s on 4 vCPUs (Intel Xeon).", "The learned potential PET-OMat, screening and relaxations of candidate slabs, 3 runs (at most 112 atoms): from 55 s (1 face) to 3.0 min (13 faces) on 16 vCPUs, summing to 4.9 min.", "r²SCAN relaxation in a fixed cell (30 atoms, 45 k-points, cell with vacuum, 7 steps): 66 s on 16 vCPUs (AMD EPYC).", "r²SCAN single point (30 atoms, 91 k-points, cell with vacuum): 49 s on 16 vCPUs (AMD EPYC).", "r²SCAN single point (5 atoms, 2,275 k-points): 55 s on 4 vCPUs (AMD EPYC 9R45).", "r²SCAN relaxation in a fixed cell, 4 runs (cell with vacuum): from 30 s (15 atoms, 81 k-points, 5 steps) to 1.8 min (40 atoms, 35 k-points, 5 steps) on 16 vCPUs (AMD EPYC), summing to 4.2 min.", "r²SCAN single point, 3 runs: from 19 s (5 atoms, 13×13×13 k-mesh) to 62 s (15 atoms, 169 k-points, cell with vacuum) on 4 vCPUs (AMD EPYC), summing to 2.3 min.", "r²SCAN single point, 5 runs: from 30 s (10 atoms, 1,183 k-points) to 1.7 min (40 atoms, 70 k-points, cell with vacuum) on 16 vCPUs (AMD EPYC), summing to 4.9 min.", "Together these used 4.5 vCPU-hours.", "These runs were for 5 cuts of its faces together."]}}